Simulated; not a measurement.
{"formula": "Ni2GaSbO6", "space_group": "R3", "property": "lattice thermal conductivity", "of": {"temperature_K": 300}, "method": {"name": "the phonons' Boltzmann equation with three-phonon, four-phonon and isotope scattering but none by spins, and wave-like tunnelling between branches, on forces from r²SCAN+U", "program": "The DFT code, phono3py 4.13 and FourPhonon 1.3, with our own scripts for the force constants", "known_error": "In our test of r²SCAN near 300 K on 44 crystals that are bonded in three dimensions, it lay typically 13% above single crystals' measured values and 50% above polycrystals', and one in ten was off by a factor of 2. None of those was a metal or a magnet, or held hydrogen."}, "notes": ["The conductivity is a mean over directions, for the perfect lattice as it is at 0 K, whether or not that survives to this temperature.", "The force constants were fitted to the forces in 142 randomly displaced supercells, with Born charges found by perturbation theory with PBEsol+U, on the crystal as relaxed in that, with a U of 6.2 eV on Ni.", "The forces are those of the ferrimagnetic state that was calculated, at 0 K. Heat that the spins carry is left out, and so is their scattering of phonons. That scattering would lower the lattice's part, above all where the spins are disordered. In our test at 300 K, MnF₂, MnO and MnTe, and NiO and Fe₂O₃ with a U, came out at 0.7 to 1.4 times their measured conductivities, but Cr₂O₃ at 3.4 times.", "The strongest bonds set the cubic forces' share, which says little of a loosely held atom.", "The carriers' medians are weighted by the heat that each mode carries, and that of the free path needn't be the product of the other two. These medians follow whichever modes still carry the heat, so more scattering can raise them.", "Branches are counted from the lowest at each wavevector.", "The phonons' mesh has 1,089 wavevectors, and a listed mode's share of the heat is that of all its equivalent wavevectors together. The modes nearest Γ also stand for the longer waves that the mesh misses, so their shares, and those of the lowest frequencies, depend on the mesh.", "Tunnelling between branches is in the conductivity, and is left out of the shares of the heat and of the medians.", "The crystal is taken as perfectly ordered, and any mixing of its elements on one kind of site, as in a solid solution, would usually lower the conductivity, and greatly if their masses differ widely.", "An element's sites are numbered in the order in which the structure lists them.", "The heat capacity and the diffusivity too are the vibrations' alone.", "Wavevectors q are in the reciprocal axes of the conventional cell.", "The values leave out spin–orbit coupling.", "The remaining notes are on the crystal's structure and ground state.", "In our tests on oxides of divalent Mn or Ni, the gap in r²SCAN with a U was mostly too narrow, by up to 1.8 eV.", "r²SCAN+U can choose the wrong magnetic order, or give one to a crystal that really has none."], "values": {"conductivity_W_per_m_K": 14, "conductivity_by_axis_W_per_m_K": {"a": 13, "b": 13, "c": 14}, "isotopically_pure_conductivity_W_per_m_K": 14, "conductivity_in_100_nm_grains_W_per_m_K": 7.5, "frequency_below_which_heat_is_carried_in_100_nm_grains_cm-1": {"50%": 105, "90%": 228}, "percent_of_heat_by_the_lowest_three_branches_in_100_nm_grains": 78, "lattice_thermal_diffusivity_mm2_per_s": 4.5, "isochoric_heat_capacity_MJ_per_m3_K": 3.02, "heat_carriers": {"median_free_path_nm": 71, "median_speed_km_per_s": 3.7, "median_lifetime_ps": 17, "percent_of_heat_capacity_that_carries_half_the_heat": 0.69}, "frequency_below_which_heat_is_carried_cm-1": {"50%": 76, "90%": 179}, "percent_of_heat_by_frequency_cm-1": {"0 to 25": 2, "25 to 50": 24, "50 to 75": 22, "75 to 100": 17, "100 to 125": 13, "125 to 150": 8, "150 to 175": 3, "175 to 200": 2, "200 to 225": 2, "225 to 250": 2, "over 250": 4}, "percent_of_heat_by_branch": {"1": 21, "2": 35, "3": 32, "4": 2, "5": 1, "6": 2, "7 to 30": 8}, "modes_that_carry_the_most_heat": [{"branch": 3, "at": "q = (1/11, 0, 0)", "equivalent_wavevectors": 6, "frequency_cm-1": 50, "speed_km_per_s": 7.2, "lifetime_ps": 57, "percent_of_heat": 7.7}, {"branch": 3, "at": "q = (0, 0, 1/3)", "equivalent_wavevectors": 2, "frequency_cm-1": 55, "speed_km_per_s": 6.7, "lifetime_ps": 96, "percent_of_heat": 5.2}, {"branch": 2, "at": "q = (1/11, 0, 0)", "equivalent_wavevectors": 6, "frequency_cm-1": 28, "speed_km_per_s": 4.0, "lifetime_ps": 91, "percent_of_heat": 3.9}, {"branch": 2, "at": "q = (1/11, 0, 1/3)", "equivalent_wavevectors": 6, "frequency_cm-1": 41, "speed_km_per_s": 3.8, "lifetime_ps": 89, "percent_of_heat": 3.5}, {"branch": 3, "at": "q = (1/11, 0, 1/3)", "equivalent_wavevectors": 6, "frequency_cm-1": 74, "speed_km_per_s": 6.8, "lifetime_ps": 23, "percent_of_heat": 2.8}, {"branch": 2, "at": "q = (0, 1/11, 1/3)", "equivalent_wavevectors": 6, "frequency_cm-1": 42, "speed_km_per_s": 3.9, "lifetime_ps": 66, "percent_of_heat": 2.7}, {"branch": 1, "at": "q = (0, 1/11, 1/3)", "equivalent_wavevectors": 6, "frequency_cm-1": 39, "speed_km_per_s": 3.7, "lifetime_ps": 57, "percent_of_heat": 2.1}, {"branch": 1, "at": "q = (1/11, 0, 0)", "equivalent_wavevectors": 6, "frequency_cm-1": 25, "speed_km_per_s": 3.6, "lifetime_ps": 58, "percent_of_heat": 2.0}], "heat_capacity_weighted_anharmonic_linewidth_percent_of_frequency": 1.3, "cubic_forces_at_classical_thermal_displacements_percent_of_harmonic": 14, "four_phonon_percent_of_heat_carrying_phonons_scattering": 4, "tunnelling_percent_of_conductivity": 2}, "structure": {"cell": {"a": 5.109, "c": 13.673}, "sites": [["Ni", "3a", 0, 0, 0], ["Ni", "3a", 0, 0, 0.4968], ["Ga", "3a", 0, 0, 0.2068], ["Sb", "3a", 0, 0, 0.7008], ["O", "9b", 0.0399, 0.6829, 0.2695], ["O", "9b", 0.0403, 0.3559, 0.7695]], "relaxed_in": "r²SCAN+U (U = 2.4 eV on Ni)", "starting_structure": "a calculated one from the Alexandria database"}, "ground_state": {"method": "r²SCAN+U", "program": "dft", "energy_above_hull_meV_per_atom": 34, "magnetic_order": "ferrimagnetic"}, "notes_on_the_results": {"notes": ["The conductivity would be 4% higher without four-phonon scattering, and unchanged in the relaxation-time approximation.", "Our own correction for the longest sound waves, which phono3py's mesh samples poorly, gives 14% of the conductivity.", "The grains' walls are taken to scatter every phonon. The conductivity in grains includes 0.25 W/(m K) of tunnelling, which was calculated again with the walls' scattering added to the modes' widths.", "By the fitted force constants, the lowest optical mode at Γ is 177 cm⁻¹, moving the atoms mostly along c, with 49% of its kinetic energy on Ni (26% on Ni1 and 23% on Ni2), 33% on Ga and 16% on Sb; and the lowest mode of the waves that double the cell, at q = (0, 0, 3/2), is 117 cm⁻¹, moving the atoms mostly perpendicular to c, with 44% of its kinetic energy on Sb, 29% on Ni (27% on Ni1) and 19% on O (10% on O2). A mode can be low because its atoms are heavy, so these shares needn't show which atom is held most loosely.", "A separate calculation of its harmonic spectrum, by frozen waves, found no imaginary mode at its own wavevectors.", "The remaining notes are on the crystal's structure and ground state.", "Its opposed Ni moments are equal, as in an antiferromagnet, and it counts as ferrimagnetic only because no symmetry relates their sites."]}, "run_times": {"this_property": ["Drawing of randomly displaced supercells: 2 s on 4 vCPUs (AMD EPYC).", "r²SCAN+U single point, 114 runs (spin-polarised): from 9 s (50 atoms, 2×2×2 k-mesh) to 27 s (50 atoms, 16 k-points) on 16 vCPUs (AMD EPYC), summing to 28 min.", "r²SCAN+U single point, 32 runs (spin-polarised): from 22 s (30 atoms, 9 k-points) to 36 s (40 atoms, 2×2×2 k-mesh) on 4 vCPUs (AMD EPYC), summing to 14 min.", "PBEsol+U single point, 2 runs (10 atoms, spin-polarised): 9 s (98 k-points) and 25 s (432 k-points) on 4 vCPUs (AMD EPYC).", "PBEsol+U relaxation (10 atoms, 98 k-points, spin-polarised, 6 steps): 14 s on 4 vCPUs (AMD EPYC).", "PBEsol+U single point with band energies (10 atoms, 432 k-points, bands at 92 k-points, spin-polarised): 10 s on 16 vCPUs (AMD EPYC).", "PBEsol+U single point with band energies, 2 runs (10 atoms, 432 k-points, spin-polarised): 22 s (bands at 7 k-points) and 25 s (bands at 25 k-points) on 4 vCPUs (AMD EPYC).", "PBEsol+U DFPT permittivity and Born charges with their ground state (10 atoms, 162 k-points, further k-points of its own for the field's response, spin-polarised): 32 s on 16 vCPUs (AMD EPYC).", "phono3py and FourPhonon, phonon Boltzmann transport with three-phonon scattering and randomly sampled four-phonon processes, after a fit of force constants to given forces (10 atoms, 1,089 three-phonon q-points): 5.7 min on 16 vCPUs (AMD EPYC).", "Together these used 10 vCPU-hours."]}}